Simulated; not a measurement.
{"material": "amorphous SiO₂/largely crystalline HfO₂ with an oxide layer of 75% Zr and 25% Mg", "family": "dipole layers between amorphous silica and largely crystalline hafnia", "design": {"dopant": "Mg", "codopant": "Zr", "share": 75}, "added_cations_1e14_per_cm2": {"Mg": 1.81, "Zr": 5.44}, "method": "Learned potentials made this structure. NEP89 quenched the two films, and PET-MAD relaxed them, and then, with every mass set to 25 u, melted the middle of the stack at 5000 K, held it at 3200 K for 4.5 ps, cooled it to 1400 K in 9 ps and then to 100 K, and relaxed it. r²SCAN at 500 eV (PAW, Γ point, dipole correction) then relaxed it for up to 12 steps, towards 0.12 eV/Å. Atoms tagged 0 stayed where the potentials put them, and those tagged 2 moved as one body. The undoped stacks' and crystalline oxides' values were calculated beforehand in the DFT code, with the same PAW files. A threshold shift is the vacuum step of a blank, which is the same stack with a layer of HfO₂, less this stack's.", "check_against_measurements": "This method missed its check: for six elements, differences between mean shifts were 0.32 V off, where 0.25 was allowed and predicting no change gives 0.44. That supports a large change's direction, and not its size. The other quantities are unchecked. No measured shift was compared for Zr.", "limits": "There is no silicon channel, gate metal or fixed charge, and the layer was put at the interface by hand. The potentials have no explicit long-range electrostatics. PET-MAD's energies favour large dipoles more than r²SCAN's do, so it probably exaggerates differences between layers. The slab's free faces can set its gap. The melt's height is fixed by an assumed volume for each oxide, which the added thickness mostly repeats.", "note": "This is one small glass. Its step scatters from glass to glass by 0.6 to 1.2 V, depending on the layer, so only the mean of many is a prediction. A state's shares are as the DFT code divides it among the atoms, and another division would give other shares.", "zero_of_the_shifts": "The blank only adds HfO₂ to HfO₂, which should shift nothing, yet its vacuum step lies 0.26 ± 0.05 V from that of the stack with no layer, for an unknown cause. So the zero of these shifts is unsure by about that much, and those from the blank were mostly more negative than the measured ones. This layer's mean shift is negative from the blank and positive from the stack with no layer, so the calculation doesn't show which way it moves a threshold.", "threshold_shift_of_all_cells_V": {"mean": -0.092, "standard_error": 0.061, "cells": 128, "mean_from_the_stack_with_no_layer": 0.173}, "r2SCAN": {"vacuum_step_hafnia_less_silica_eV": -2.015, "slab_gap_eV": 3.897, "highest_filled_state_shares": {"O": 0.93, "Si": 0.05, "Hf": 0.0, "Zr": 0.0, "Mg": 0.01}, "lowest_empty_state_shares": {"O": 0.4, "Si": 0.0, "Hf": 0.6, "Zr": 0.01, "Mg": 0.0}, "threshold_shift_V": 0.719, "largest_force_left_eV_per_angstrom": 0.058, "dopants": {"Mg": {"effective_coordination_number": 3.98, "oxygen_bond_angstrom": 2.014, "share_of_its_oxygens_on_Si": 0.33, "share_of_its_oxygens_on_Hf": 0.33}, "Zr": {"effective_coordination_number": 5.15, "oxygen_bond_angstrom": 2.078, "share_of_its_oxygens_on_Si": 0.38, "share_of_its_oxygens_on_Hf": 0.46}}, "Si_O_Si_bridges": 43, "oxygens_on_one_Si": 10, "O_O_bonds": 0}, "structure_from_the_learned_potentials": {"cell_angstrom": [10.5, 10.5, 29.0], "elements": "O O Si O O O O Si O O O Si O O O Si O Si Si O O O O O O O Si O Si Si O O O Si O O Si O Si O Si O O O O Si O O Si O Si O O O O Si O O Si O O Si Si O O Si Si O Si Si O O O O Hf O O O O O O O O O Hf Hf O Hf Hf O O Hf O Hf O O O Hf O Hf Hf O O O O O O Hf Hf O O O Hf Hf O O Hf O Hf O O Hf O O O Hf O O O O Hf Hf O Hf O O O Hf O O O O Hf Hf O O Zr O O Zr O Zr O Mg O O Zr O Zr O Mg Zr O O O O", "tags": "1000100110000110010010110010011010101111100110011111001110000100111100112212111222122212111221121121212122212211121212112222122111122211211121211111111111111111111111", "positions_angstrom": [[6.359, 9.144, 9.929], [10.329, 9.98, 5.505], [3.38, 1.358, 6.208], [6.757, 5.049, 8.402], [0.79, 9.424, 9.954], [6.169, 8.656, 5.705], [4.841, 9.188, 7.887], [3.52, 9.261, 11.751], [4.106, 5.476, 13.116], [3.032, 5.545, 5.28], [8.821, 7.913, 5.581], [7.364, 7.682, 6.248], [7.902, 3.769, 6.433], [8.12, 7.384, 10.465], [9.925, 9.908, 12.168], [0.332, 0.782, 6.323], [10.494, 8.426, 7.613], [4.139, 2.124, 9.193], [10.331, 9.633, 8.702], [9.469, 2.91, 8.429], [9.532, 4.434, 10.941], [4.723, 3.605, 9.029], [4.848, 5.848, 10.382], [5.206, 0.936, 9.546], [10.488, 4.592, 6.725], [1.016, 7.548, 5.314], [10.218, 3.528, 9.79], [3.54, 8.05, 5.942], [9.413, 3.357, 6.868], [4.775, 6.324, 11.972], [1.659, 4.26, 11.841], [0.295, 0.471, 7.927], [0.503, 2.317, 10.599], [10.304, 8.426, 5.983], [4.018, 7.803, 12.267], [1.853, 0.997, 5.888], [0.58, 9.03, 11.511], [6.328, 6.573, 12.299], [4.026, 1.477, 12.977], [7.654, 1.872, 12.07], [1.89, 2.738, 11.376], [9.912, 2.078, 6.001], [6.963, 6.157, 5.944], [6.597, 3.975, 10.871], [0.851, 4.579, 9.178], [3.625, 4.202, 6.046], [1.872, 6.428, 7.445], [1.996, 9.386, 12.246], [7.692, 8.465, 9.316], [3.716, 9.331, 10.158], [5.76, 4.666, 9.673], [0.409, 7.408, 11.535], [3.558, 1.579, 7.815], [3.666, 2.724, 5.356], [5.148, 2.551, 12.55], [5.02, 9.828, 9.348], [4.367, 10.499, 12.37], [4.324, 0.111, 5.741], [2.386, 6.914, 5.962], [5.187, 4.408, 6.413], [7.48, 7.823, 7.848], [7.675, 7.378, 12.04], [4.714, 9.126, 6.286], [2.556, 3.998, 7.269], [7.543, 8.814, 12.68], [8.013, 5.352, 14.137], [6.655, 3.124, 12.25], [3.044, 2.28, 10.342], [6.7, 4.818, 6.79], [1.29, 4.928, 7.681], [8.673, 6.359, 12.932], [8.785, 9.651, 9.188], [6.428, 5.63, 23.656], [1.178, 8.384, 21.895], [2.953, 3.023, 18.489], [1.17, 5.656, 21.704], [1.231, 9.112, 18.042], [9.456, 4.738, 14.641], [4.618, 4.442, 18.001], [4.682, 8.386, 21.884], [4.681, 0.41, 21.699], [6.428, 0.38, 23.651], [1.247, 1.671, 17.745], [2.926, 5.631, 23.65], [9.931, 9.504, 22.193], [8.176, 1.666, 23.288], [2.92, 4.493, 20.053], [8.177, 6.915, 23.286], [1.224, 0.232, 19.44], [2.941, 9.614, 20.08], [1.114, 4.346, 18.034], [4.678, 1.668, 23.282], [4.677, 3.134, 21.893], [4.575, 0.302, 19.598], [6.389, 4.947, 19.942], [9.928, 8.068, 23.72], [5.001, 7.223, 18.08], [8.322, 0.322, 19.62], [6.426, 8.071, 23.707], [4.513, 5.8, 19.427], [4.678, 6.92, 23.277], [9.093, 2.343, 16.647], [6.426, 2.821, 23.717], [7.795, 2.13, 19.021], [1.174, 3.131, 21.892], [9.925, 5.626, 23.656], [8.184, 8.38, 21.895], [9.853, 8.276, 18.08], [9.923, 4.25, 22.186], [9.925, 2.819, 23.713], [8.155, 4.415, 18.003], [5.028, 2.205, 19.141], [8.252, 5.725, 19.483], [2.924, 4.252, 22.186], [9.936, 9.543, 20.037], [2.931, 8.07, 23.707], [3.109, 8.287, 17.314], [9.931, 0.378, 23.665], [9.833, 2.982, 18.374], [6.314, 1.649, 16.682], [2.925, 2.82, 23.713], [2.931, 9.503, 22.182], [8.184, 0.405, 21.708], [4.679, 5.655, 21.7], [10.064, 6.905, 19.554], [1.176, 1.667, 23.285], [2.932, 0.379, 23.649], [2.526, 6.692, 16.157], [2.663, 6.876, 19.003], [8.915, 10.115, 17.737], [6.359, 3.144, 18.018], [6.428, 4.252, 22.187], [8.174, 3.127, 21.893], [1.175, 6.917, 23.284], [10.109, 1.544, 19.713], [6.466, 10.003, 20.013], [8.175, 5.655, 21.704], [1.171, 5.701, 19.597], [9.301, 0.94, 14.506], [2.763, 10.015, 16.004], [1.173, 0.408, 21.704], [10.28, 6.896, 16.71], [6.434, 9.503, 22.182], [6.428, 7.478, 16.642], [7.208, 4.085, 13.479], [7.195, 6.191, 15.257], [8.007, 0.648, 16.105], [1.142, 3.282, 15.353], [7.853, 7.293, 18.215], [0.861, 5.498, 15.771], [6.861, 9.347, 16.469], [0.214, 5.6, 12.212], [2.451, 1.916, 12.707], [9.799, 2.823, 14.896], [4.674, 8.235, 15.64], [9.87, 4.406, 20.022], [2.188, 1.537, 15.79], [3.593, 2.352, 16.763], [5.002, 10.319, 15.779], [2.764, 1.558, 19.78], [3.202, 6.78, 14.231], [8.216, 0.181, 12.944], [1.255, 6.117, 13.949], [4.489, 9.944, 17.789], [6.744, 0.285, 14.468], [3.996, 1.25, 14.576]]}, "structure_after_r2SCAN": {"cell_angstrom": [10.5, 10.5, 29.0], "elements": "O O Si O O O O Si O O O Si O O O Si O Si Si O O O O O O O Si O Si Si O O O Si O O Si O Si O Si O O O O Si O O Si O Si O O O O Si O O Si O O Si Si O O Si Si O Si Si O O O O Hf O O O O O O O O O Hf Hf O Hf Hf O O Hf O Hf O O O Hf O Hf Hf O O O O O O Hf Hf O O O Hf Hf O O Hf O Hf O O Hf O O O Hf O O O O Hf Hf O Hf O O O Hf O O O O Hf Hf O O Zr O O Zr O Zr O Mg O O Zr O Zr O Mg Zr O O O O", "tags": "1000100110000110010010110010011010101111100110011111001110000100111100112212111222122212111221121121212122212211121212112222122111122211211121211111111111111111111111", "positions_angstrom": [[6.382, 9.101, 9.946], [10.329, 9.98, 5.505], [3.38, 1.358, 6.208], [6.757, 5.049, 8.402], [0.838, 9.378, 9.912], [6.169, 8.656, 5.705], [4.841, 9.188, 7.887], [3.581, 9.142, 11.712], [4.162, 5.35, 13.074], [3.032, 5.545, 5.28], [8.821, 7.913, 5.581], [7.364, 7.682, 6.248], [7.902, 3.769, 6.433], [8.137, 7.285, 10.422], [9.973, 9.755, 12.106], [0.332, 0.782, 6.323], [10.494, 8.426, 7.613], [4.188, 2.1, 9.174], [10.331, 9.633, 8.702], [9.469, 2.91, 8.429], [9.576, 4.322, 10.961], [4.723, 3.605, 9.029], [4.901, 5.822, 10.361], [5.255, 0.906, 9.515], [10.488, 4.592, 6.725], [1.016, 7.548, 5.314], [10.262, 3.461, 9.78], [3.54, 8.05, 5.942], [9.413, 3.357, 6.868], [4.837, 6.224, 11.959], [1.738, 4.129, 11.818], [0.295, 0.471, 7.927], [0.553, 2.223, 10.551], [10.304, 8.426, 5.983], [4.115, 7.71, 12.249], [1.853, 0.997, 5.888], [0.652, 8.914, 11.45], [6.4, 6.401, 12.297], [4.088, 1.336, 12.911], [7.667, 1.717, 11.956], [1.94, 2.608, 11.348], [9.912, 2.078, 6.001], [6.963, 6.157, 5.944], [6.625, 3.883, 10.823], [0.872, 4.544, 9.181], [3.625, 4.202, 6.046], [1.872, 6.428, 7.445], [2.058, 9.267, 12.21], [7.71, 8.42, 9.325], [3.746, 9.251, 10.123], [5.789, 4.632, 9.662], [0.495, 7.292, 11.462], [3.558, 1.579, 7.815], [3.666, 2.724, 5.356], [5.186, 2.436, 12.502], [5.052, 9.795, 9.347], [4.456, 10.376, 12.29], [4.324, 0.111, 5.741], [2.386, 6.914, 5.962], [5.187, 4.408, 6.413], [7.48, 7.823, 7.848], [7.737, 7.21, 12.005], [4.714, 9.126, 6.286], [2.556, 3.998, 7.269], [7.6, 8.629, 12.674], [8.138, 5.13, 14.037], [6.696, 2.983, 12.167], [3.103, 2.18, 10.331], [6.7, 4.818, 6.79], [1.29, 4.928, 7.681], [8.76, 6.198, 12.875], [8.801, 9.619, 9.233], [6.574, 5.211, 23.524], [1.324, 7.965, 21.764], [3.111, 2.63, 18.4], [1.316, 5.238, 21.572], [1.354, 8.739, 17.931], [9.586, 4.481, 14.48], [4.752, 4.074, 17.884], [4.828, 7.967, 21.752], [4.826, -0.008, 21.567], [6.574, -0.039, 23.52], [1.372, 1.298, 17.651], [3.071, 5.213, 23.518], [10.076, 9.085, 22.061], [8.322, 1.248, 23.156], [3.068, 4.105, 19.94], [8.323, 6.497, 23.154], [1.36, -0.154, 19.317], [3.098, 9.203, 19.933], [1.27, 3.962, 17.935], [4.824, 1.25, 23.15], [4.822, 2.716, 21.761], [4.726, -0.08, 19.476], [6.537, 4.519, 19.794], [10.074, 7.65, 23.588], [5.128, 6.877, 17.993], [8.453, -0.059, 19.486], [6.572, 7.653, 23.576], [4.649, 5.419, 19.305], [4.824, 6.502, 23.145], [9.226, 1.994, 16.55], [6.572, 2.402, 23.585], [7.938, 1.764, 18.945], [1.32, 2.713, 21.761], [10.071, 5.208, 23.524], [8.33, 7.962, 21.763], [9.966, 7.901, 17.966], [10.069, 3.832, 22.054], [10.07, 2.4, 23.581], [8.324, 4.053, 17.873], [5.16, 1.831, 19.04], [8.401, 5.344, 19.346], [3.07, 3.833, 22.054], [10.064, 9.141, 19.908], [3.077, 7.652, 23.575], [3.236, 7.953, 17.267], [10.077, -0.04, 23.533], [10.004, 2.595, 18.264], [6.441, 1.322, 16.621], [3.071, 2.402, 23.581], [3.077, 9.085, 22.05], [8.329, -0.014, 21.576], [4.825, 5.237, 21.568], [10.208, 6.511, 19.418], [1.322, 1.249, 23.153], [3.078, -0.039, 23.518], [2.649, 6.371, 16.123], [2.807, 6.49, 18.917], [9.029, 9.741, 17.604], [6.511, 2.805, 17.955], [6.574, 3.834, 22.055], [8.32, 2.709, 21.761], [1.321, 6.499, 23.152], [10.245, 1.139, 19.599], [6.607, 9.599, 19.888], [8.321, 5.236, 21.572], [1.314, 5.314, 19.475], [9.344, 0.703, 14.372], [2.878, 9.708, 15.877], [1.319, -0.01, 21.572], [10.408, 6.513, 16.628], [6.58, 9.085, 22.05], [6.53, 7.184, 16.546], [7.278, 3.899, 13.406], [7.344, 5.923, 15.2], [8.104, 0.327, 15.99], [1.23, 2.982, 15.284], [7.972, 6.939, 18.11], [1.016, 5.172, 15.658], [6.953, 9.042, 16.327], [0.31, 5.484, 12.172], [2.501, 1.755, 12.665], [9.884, 2.56, 14.79], [4.759, 7.907, 15.535], [10.016, 4.01, 19.901], [2.284, 1.21, 15.683], [3.716, 1.962, 16.68], [5.092, 10.028, 15.656], [2.911, 1.148, 19.677], [3.34, 6.646, 14.239], [8.242, 0.01, 12.813], [1.354, 5.963, 13.898], [4.62, 9.594, 17.663], [6.801, 0.064, 14.376], [4.085, 1.014, 14.49]]}, "run_times": ["melt and quench of 2 cells with the learned potential PET-MAD, 64 runs (166 atoms): 2,265 to 5,915 s each on 4 vCPUs (AMD EPYC, Intel Xeon).", "r²SCAN relaxation, 128 runs (166 atoms): 116 to 1,186 s each on 16 vCPUs (AMD EPYC, Intel Xeon).", "HSE06 single point, 4 runs (166 atoms): 663 to 795 s each on 16 vCPUs (AMD EPYC, Intel Xeon)."]}